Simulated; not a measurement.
{"formula": "CaY4Pd15", "space_group": "P4/mmm", "property": "relaxed structure and formation energy", "method": {"name": "r²SCAN", "program": "dft", "known_error": "On alloys and other crystals with few anions or none in our tests, it missed measured formation enthalpies by 0.05 eV per atom and volumes by 1.5% on average. Its competing phases and elements may have used any of our builds. Put on one zero, their energies agreed within 0.13 meV per atom in nine of ten, but about one magnetic run in fifty ended in another state."}, "notes": ["A learned potential took the relaxation's first steps, and DFT finished it. No distortion of lower symmetry was looked for, except any that an order of spins or orbitals brings, so the crystal may be unstable against one.", "The hull is built from a list of measured and predicted phases of these elements, in the same method. Most of those were relaxed by a learned potential and then loosely by DFT, which in a few left the potential's cell as it was.", "In our tests the cohesive energies of 22 transition metals missed by 0.4 eV per atom on average, and a compound carries its elements' errors in proportion.", "The states at the Fermi level are averaged over about 0.1 eV.", "A label such as Y1 counts that element's sites, in the structure's order.", "The formation energy is relative to fcc Ca, hcp Y (ferromagnetic in r²SCAN, unlike the real metal; the moments lower that metal by about 40 meV per Y atom) and fcc Pd (ferromagnetic in r²SCAN, unlike the real metal; the moments lower that metal by about 10 meV per Pd atom).", "Our list of phases has no other structure of this formula, so none was compared."], "structure": {"cell": {"a": 4.094, "c": 20.476}, "sites": [["Ca", "1a", 0, 0, 0], ["Y", "2g", 0, 0, 0.1996], ["Y", "2g", 0, 0, 0.4], ["Pd", "1c", 0.5, 0.5, 0], ["Pd", "2e", 0, 0.5, 0.5], ["Pd", "2h", 0.5, 0.5, 0.2003], ["Pd", "2h", 0.5, 0.5, 0.4], ["Pd", "4i", 0, 0.5, 0.1012], ["Pd", "4i", 0, 0.5, 0.3001]], "relaxed_in": "r²SCAN", "before_relaxation": {"source": "a guess, made by putting other elements into another crystal's structure, and relaxing or resizing it with learned potentials", "space_group": "P4/mmm", "cell": {"a": 4.098, "c": 20.442}, "sites": [["Ca", "1a", 0, 0, 0], ["Y", "2g", 0, 0, 0.1989], ["Y", "2g", 0, 0, 0.3998], ["Pd", "1c", 0.5, 0.5, 0], ["Pd", "2e", 0, 0.5, 0.5], ["Pd", "2h", 0.5, 0.5, 0.2003], ["Pd", "2h", 0.5, 0.5, 0.4001], ["Pd", "4i", 0, 0.5, 0.1009], ["Pd", "4i", 0, 0.5, 0.3001]]}}, "values": {"formation_energy_eV_per_atom": -0.81, "energy_above_hull_meV_per_atom": 11, "cohesive_energy_eV_per_atom": 4.81, "band_gap_eV": 0.0, "states_at_fermi_level_per_eV_per_atom": 0.45, "unenhanced_sommerfeld_coefficient_mJ_per_K2_per_mol_of_atoms": 1.07, "density_g_per_cm3": 9.64, "volume_Å3_per_atom": 17.16, "magnetic_order": "none", "dimensions_of_bonding": 3, "is_polar": false, "nearest_neighbours_Å": {"Y–Pd": 2.87, "Pd–Pd": 2.88, "Ca–Pd": 2.9}, "neighbours": {"Ca": "12 Pd (4 at 2.90 and 8 at 2.91 Å) [cuboctahedron]", "Y1 and Y2": "12 Pd at 2.87 to 2.90 Å [cuboctahedron]", "Pd1": "4 Ca at 2.90 Å and 8 Pd at 2.91 Å [cuboctahedron]", "Pd2, Pd3, Pd4 and Pd6": "4 Y at 2.89 to 2.90 Å and 8 Pd at 2.88 to 2.90 Å [cuboctahedron]", "Pd5": "2 Y at 2.87 Å, 8 Pd (2 at 2.88, 4 at 2.90 and 2 at 2.91 Å) and 2 Ca at 2.91 Å [cuboctahedron]"}, "lowest_mixture_of_other_formulas": [{"formula": "YPd3", "space_group": "Pm-3m", "share_of_atoms": 0.8, "formation_energy_eV_per_atom": -0.883, "structure_is_from": "the Materials Project"}, {"formula": "CaPd3", "space_group": "R-3m", "share_of_atoms": 0.2, "formation_energy_eV_per_atom": -0.571, "structure_is_by_analogy": true}], "energy_above_that_mixture_meV_per_atom": 11}, "notes_on_the_results": {"notes": ["The relaxed crystal is itself among the listed phases, one built by analogy with a form of CaCe₄Pd₁₅.", "No lower state came from starting with parallel or opposed spins."]}, "run_times": {"relaxation_and_ground_state": ["The learned potential PET-MAD, first guess at the structure, which DFT may not use (20 atoms): 8 s on 4 vCPUs (AMD EPYC).", "r²SCAN single point, 9 runs (20 atoms): from 21 s (98 k-points, light settings) to 1.7 min (98 k-points, spin-polarised, light settings) on 4 vCPUs (Intel Xeon), summing to 8.2 min.", "r²SCAN single point, 3 runs: from 28 s (20 atoms, 98 k-points, spin-polarised, light settings) to 54 s (40 atoms, 72 k-points, spin-polarised, light settings) on 16 vCPUs (Intel Xeon), summing to 2.0 min.", "r²SCAN relaxation (20 atoms, 128 k-points, 4 steps): 23 s on 16 vCPUs (Intel Xeon).", "r²SCAN single point with band energies (20 atoms, 128 k-points, bands at 96 k-points): 45 s on 16 vCPUs (Intel Xeon).", "Together these used 84 vCPU-minutes."]}}